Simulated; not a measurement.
{"material": "amorphous SiO₂/largely crystalline HfO₂ with an oxide layer of 50% B and 50% P", "family": "dipole layers between amorphous silica and largely crystalline hafnia", "design": {"dopant": "P", "codopant": "B", "share": 50}, "added_cations_1e14_per_cm2": {"B": 3.63, "P": 3.63}, "method": "Learned potentials made this structure. NEP89 quenched the two films, and PET-MAD relaxed them, and then, with every mass set to 25 u, melted the middle of the stack at 5000 K, held it at 3200 K for 4.5 ps, cooled it to 1400 K in 9 ps and then to 100 K, and relaxed it. r²SCAN at 500 eV (PAW, Γ point, dipole correction) then relaxed it for up to 12 steps, towards 0.12 eV/Å. Atoms tagged 0 stayed where the potentials put them, and those tagged 2 moved as one body. The undoped stacks' and crystalline oxides' values were calculated beforehand in the DFT code, with the same PAW files. A threshold shift is the vacuum step of a blank, which is the same stack with a layer of HfO₂, less this stack's. In trials with P alone, no chain of bonds joined the silica to the hafnia in 3 of 16 cells. The shift of such a cell is that of two separate faces with the oxide between them, and not of a bonded gate stack.", "check_against_measurements": "This method missed its check: for six elements, differences between mean shifts were 0.32 V off, where 0.25 was allowed and predicting no change gives 0.44. That supports a large change's direction, and not its size. The other quantities are unchecked. No measured shift was compared for B. No measured shift was compared for P.", "limits": "There is no silicon channel, gate metal or fixed charge, and the layer was put at the interface by hand. The potentials have no explicit long-range electrostatics. PET-MAD's energies favour large dipoles more than r²SCAN's do, so it probably exaggerates differences between layers. The slab's free faces can set its gap. The melt's height is fixed by an assumed volume for each oxide, which the added thickness mostly repeats.", "note": "This is one small glass. Its step scatters from glass to glass by 0.6 to 1.2 V, depending on the layer, so only the mean of many is a prediction. A state's shares are as the DFT code divides it among the atoms, and another division would give other shares.", "zero_of_the_shifts": "The blank only adds HfO₂ to HfO₂, which should shift nothing, yet its vacuum step lies 0.26 ± 0.05 V from that of the stack with no layer, for an unknown cause. So the zero of these shifts is unsure by about that much, and those from the blank were mostly more negative than the measured ones.", "threshold_shift_of_all_cells_V": {"mean": -0.343, "standard_error": 0.113, "cells": 126, "mean_from_the_stack_with_no_layer": -0.078}, "r2SCAN": {"vacuum_step_hafnia_less_silica_eV": -1.607, "slab_gap_eV": 3.688, "highest_filled_state_shares": {"O": 0.94, "Si": 0.0, "Hf": 0.02, "B": 0.0, "P": 0.05}, "lowest_empty_state_shares": {"O": 0.4, "Si": 0.0, "Hf": 0.6, "B": 0.0, "P": 0.0}, "threshold_shift_V": 0.014, "largest_force_left_eV_per_angstrom": 0.108, "dopants": {"B": {"effective_coordination_number": 2.98, "oxygen_bond_angstrom": 1.366, "share_of_its_oxygens_on_Si": 0.4, "share_of_its_oxygens_on_Hf": 0.1}, "P": {"effective_coordination_number": 3.9, "oxygen_bond_angstrom": 1.535, "share_of_its_oxygens_on_Si": 0.0, "share_of_its_oxygens_on_Hf": 0.75}}, "Si_O_Si_bridges": 46, "oxygens_on_one_Si": 4, "O_O_bonds": 0}, "structure_from_the_learned_potentials": {"cell_angstrom": [10.5, 10.5, 29.0], "elements": "O O O Si O Si O Si O O O Si Si O Si O Si O O Si O O O Si Si O O O Si Si O Si O Si O Si O Si O Si O O Si O Si O O O O Si O O O O O O O O O O Si O Si O Si O O O O O Si O O O O O Hf O Hf Hf Hf Hf O O O O Hf O O Hf O O Hf O O Hf O O Hf O O O Hf O O O O Hf O Hf Hf O O O Hf O Hf O Hf O Hf O O Hf O O O O O O O O O O Hf Hf O Hf O Hf O O Hf O O O O O O B O O B P O O O B O B P O O P O P O O", "tags": "000101100101110000010110110111000110101010011011010010101100001101010001111121112211212122222212221121112121221222111212111222212112112122122112111111111111111111111111", "positions_angstrom": [[5.747, 2.725, 7.398], [1.735, 3.892, 5.429], [0.318, 4.396, 7.575], [6.3, 2.999, 8.902], [6.294, 5.914, 7.258], [4.621, 2.561, 11.316], [1.932, 4.034, 9.684], [0.259, 4.372, 5.948], [9.318, 0.576, 5.167], [7.316, 4.609, 11.458], [5.131, 6.697, 5.162], [9.871, 9.136, 11.305], [0.688, 4.893, 9.065], [0.9, 2.41, 11.557], [8.843, 1.992, 5.827], [10.344, 5.91, 5.545], [7.461, 5.685, 8.36], [9.013, 8.357, 5.807], [1.593, 8.544, 7.531], [6.688, 8.829, 10.973], [6.5, 4.325, 5.207], [5.643, 8.863, 9.673], [10.124, 0.113, 11.928], [5.953, 2.95, 5.808], [1.466, 8.054, 9.091], [6.62, 7.404, 11.838], [3.918, 0.04, 8.394], [9.985, 4.556, 10.174], [10.053, 5.151, 11.75], [4.252, 8.932, 8.791], [9.634, 3.344, 5.338], [9.035, 6.769, 6.009], [1.346, 0.962, 8.2], [1.865, 3.691, 11.282], [5.966, 2.67, 12.243], [6.416, 5.857, 5.628], [0.355, 8.798, 10.032], [2.049, 9.017, 6.049], [7.143, 2.13, 10.003], [10.226, 0.905, 8.23], [7.158, 6.51, 9.664], [4.352, 7.884, 7.501], [3.193, 3.701, 6.157], [1.085, 6.472, 9.078], [7.522, 6.2, 11.203], [0.735, 9.336, 5.191], [2.972, 8.38, 9.667], [3.346, 3.403, 11.846], [9.304, 1.963, 7.396], [7.353, 2.947, 11.433], [8.743, 6.346, 7.582], [9.842, 10.011, 7.504], [9.468, 4.74, 13.255], [4.4, 3.028, 5.244], [8.305, 9.051, 10.775], [3.531, 5.275, 6.638], [4.936, 3.186, 9.814], [4.242, 0.972, 11.421], [7.236, 1.981, 5.492], [2.794, 10.474, 6.156], [9.833, 9.723, 5.904], [7.792, 6.409, 5.054], [10.041, 1.574, 11.283], [8.791, 2.419, 11.923], [3.943, 6.858, 6.264], [9.805, 1.238, 9.727], [7.516, 4.09, 8.677], [9.112, 6.459, 11.448], [2.828, 7.73, 5.451], [3.059, 2.506, 7.279], [2.815, 0.906, 7.509], [6.149, 10.078, 11.854], [0.53, 4.003, 18.806], [9.125, 8.404, 20.305], [8.999, 5.583, 20.075], [7.402, 5.317, 17.677], [0.464, 5.602, 23.516], [3.344, 3.527, 15.26], [7.409, 1.965, 19.809], [0.41, 2.286, 19.668], [2.214, 8.266, 22.411], [7.462, 5.602, 23.516], [2.21, 0.608, 16.807], [7.259, 2.082, 17.845], [7.464, 6.855, 21.932], [7.224, 7.828, 18.357], [9.213, 8.266, 22.414], [5.714, 3.016, 20.325], [7.461, 4.131, 22.128], [5.71, 3.015, 22.418], [0.462, 9.381, 22.128], [9.211, 4.454, 23.943], [7.464, 0.35, 23.522], [7.461, 1.604, 21.94], [3.505, 0.763, 14.698], [0.463, 0.349, 23.522], [5.717, 9.703, 23.943], [2.213, 4.452, 23.946], [0.47, 5.572, 19.915], [3.816, 3.963, 17.652], [7.465, 9.383, 22.125], [5.83, 8.006, 20.376], [7.231, 6.247, 19.63], [9.127, 2.893, 20.35], [5.708, 1.647, 23.894], [6.784, 7.076, 15.913], [2.211, 6.895, 23.884], [0.456, 8.815, 19.534], [5.712, 6.898, 23.886], [3.961, 5.602, 23.514], [3.723, 2.018, 16.461], [3.959, 4.129, 22.126], [9.211, 9.701, 23.946], [9.214, 1.645, 23.894], [4.019, 0.188, 19.809], [8.697, 0.392, 19.583], [3.985, 5.19, 16.053], [2.21, 1.642, 23.897], [5.632, 8.375, 17.018], [5.71, 4.457, 23.94], [3.955, 3.85, 19.608], [3.952, 1.681, 18.624], [2.259, 2.884, 20.372], [2.21, 3.012, 22.421], [0.462, 6.854, 21.931], [3.963, 6.855, 21.931], [2.215, 9.7, 23.941], [3.139, 6.673, 15.024], [9.215, 6.896, 23.888], [6.729, 10.139, 17.546], [2.333, 8.407, 20.314], [0.462, 1.602, 21.939], [4.299, 9.15, 18.591], [5.987, 0.319, 20.112], [9.211, 3.014, 22.42], [3.99, 7.127, 19.614], [3.96, 1.603, 21.939], [5.715, 8.266, 22.412], [5.326, 5.506, 19.774], [3.965, 0.35, 23.521], [3.967, 9.382, 22.127], [1.545, 0.318, 19.281], [7.396, 9.421, 19.596], [0.463, 4.129, 22.129], [0.935, 7.162, 14.408], [8.299, 5.093, 15.307], [0.353, 9.537, 17.601], [0.115, 1.591, 17.76], [5.902, 4.802, 15.709], [2.21, 7.557, 14.651], [4.805, 9.195, 15.366], [5.577, 1.443, 16.211], [8.999, 5.602, 14.219], [6.986, 1.026, 16.729], [9.159, 6.95, 14.122], [10.405, 8.304, 12.599], [2.696, 5.56, 19.828], [10.334, 7.537, 13.7], [8.006, 0.852, 15.702], [4.857, 10.444, 12.067], [3.739, 9.809, 14.445], [2.45, 8.943, 14.569], [4.134, 9.636, 12.945], [1.045, 0.391, 17.722], [0.564, 7.095, 18.728], [7.122, 5.606, 16.213], [1.166, 5.009, 12.002], [4.42, 6.809, 17.568]]}, "structure_after_r2SCAN": {"cell_angstrom": [10.5, 10.5, 29.0], "elements": "O O O Si O Si O Si O O O Si Si O Si O Si O O Si O O O Si Si O O O Si Si O Si O Si O Si O Si O Si O O Si O Si O O O O Si O O O O O O O O O O Si O Si O Si O O O O O Si O O O O O Hf O Hf Hf Hf Hf O O O O Hf O O Hf O O Hf O O Hf O O Hf O O O Hf O O O O Hf O Hf Hf O O O Hf O Hf O Hf O Hf O O Hf O O O O O O O O O O Hf Hf O Hf O Hf O O Hf O O O O O O B O O B P O O O B O B P O O P O P O O", "tags": "000101100101110000010110110111000110101010011011010010101100001101010001111121112211212122222212221121112121221222111212111222212112112122122112111111111111111111111111", "positions_angstrom": [[5.747, 2.725, 7.398], [1.735, 3.892, 5.429], [0.318, 4.396, 7.575], [6.288, 3.026, 8.899], [6.294, 5.914, 7.258], [4.615, 2.628, 11.283], [1.932, 4.031, 9.669], [0.259, 4.372, 5.948], [9.318, 0.576, 5.167], [7.301, 4.638, 11.458], [5.131, 6.697, 5.162], [9.846, 9.162, 11.295], [0.696, 4.898, 9.053], [0.878, 2.453, 11.557], [8.843, 1.992, 5.827], [10.344, 5.91, 5.545], [7.461, 5.685, 8.36], [9.013, 8.357, 5.807], [1.593, 8.544, 7.531], [6.692, 8.864, 10.943], [6.5, 4.325, 5.207], [5.64, 8.864, 9.651], [10.136, 0.134, 11.914], [5.953, 2.95, 5.808], [1.468, 8.057, 9.094], [6.636, 7.447, 11.82], [3.918, 0.04, 8.394], [9.982, 4.56, 10.14], [10.058, 5.178, 11.693], [4.248, 8.933, 8.782], [9.634, 3.344, 5.338], [9.035, 6.769, 6.009], [1.346, 0.962, 8.2], [1.858, 3.72, 11.272], [5.937, 2.715, 12.239], [6.416, 5.857, 5.628], [0.362, 8.789, 10.053], [2.049, 9.017, 6.049], [7.099, 2.14, 10.005], [10.226, 0.905, 8.23], [7.136, 6.518, 9.649], [4.352, 7.884, 7.501], [3.193, 3.701, 6.157], [1.096, 6.474, 9.073], [7.515, 6.227, 11.183], [0.735, 9.336, 5.191], [2.973, 8.381, 9.662], [3.338, 3.448, 11.829], [9.304, 1.963, 7.396], [7.329, 2.97, 11.432], [8.743, 6.346, 7.582], [9.842, 10.011, 7.504], [9.474, 4.747, 13.175], [4.4, 3.028, 5.244], [8.299, 9.098, 10.718], [3.531, 5.275, 6.638], [4.938, 3.291, 9.8], [4.249, 1.04, 11.287], [7.236, 1.981, 5.492], [2.794, 10.474, 6.156], [9.833, 9.723, 5.904], [7.792, 6.409, 5.054], [10.03, 1.598, 11.281], [8.762, 2.421, 11.907], [3.943, 6.858, 6.264], [9.805, 1.259, 9.722], [7.516, 4.09, 8.677], [9.112, 6.476, 11.382], [2.828, 7.73, 5.451], [3.059, 2.506, 7.279], [2.815, 0.906, 7.509], [6.149, 10.147, 11.774], [0.271, 3.878, 18.419], [8.881, 8.265, 19.914], [8.731, 5.447, 19.686], [7.071, 5.196, 17.349], [0.211, 5.459, 23.121], [3.043, 3.48, 14.888], [7.171, 1.848, 19.399], [0.161, 2.156, 19.255], [1.962, 8.123, 22.016], [7.21, 5.46, 23.121], [2.029, 0.475, 16.426], [7.116, 1.962, 17.431], [7.211, 6.712, 21.538], [6.974, 7.727, 17.983], [8.96, 8.123, 22.019], [5.476, 2.883, 19.928], [7.208, 3.988, 21.734], [5.457, 2.872, 22.023], [0.209, 9.238, 21.734], [8.958, 4.312, 23.548], [7.211, 0.207, 23.127], [7.208, 1.461, 21.546], [3.305, 0.738, 14.3], [0.21, 0.206, 23.128], [5.465, 9.56, 23.549], [1.96, 4.31, 23.551], [0.198, 5.45, 19.525], [3.552, 3.87, 17.277], [7.213, 9.24, 21.73], [5.583, 7.88, 19.985], [6.959, 6.133, 19.258], [8.883, 2.759, 19.958], [5.455, 1.504, 23.5], [6.469, 6.939, 15.561], [1.958, 6.752, 23.489], [0.202, 8.679, 19.116], [5.46, 6.755, 23.491], [3.709, 5.459, 23.119], [3.471, 1.963, 16.081], [3.706, 3.986, 21.731], [8.958, 9.558, 23.552], [8.962, 1.502, 23.5], [3.787, 0.117, 19.438], [8.472, 0.264, 19.19], [3.71, 5.116, 15.691], [1.957, 1.5, 23.502], [5.372, 8.284, 16.678], [5.457, 4.314, 23.545], [3.707, 3.739, 19.229], [3.719, 1.586, 18.234], [2.01, 2.74, 19.978], [1.958, 2.869, 22.026], [0.21, 6.711, 21.536], [3.71, 6.712, 21.536], [1.962, 9.557, 23.547], [2.999, 6.682, 14.665], [8.962, 6.753, 23.493], [6.465, 10.055, 17.166], [2.05, 8.246, 19.924], [0.21, 1.459, 21.544], [4.05, 9.055, 18.243], [5.757, 0.211, 19.724], [8.958, 2.871, 22.025], [3.718, 7.005, 19.246], [3.707, 1.46, 21.544], [5.463, 8.123, 22.017], [5.056, 5.381, 19.421], [3.712, 0.207, 23.127], [3.714, 9.239, 21.733], [1.328, 0.182, 18.891], [7.16, 9.306, 19.228], [0.21, 3.986, 21.734], [0.72, 7.184, 14.449], [8.022, 4.969, 15.03], [0.164, 9.408, 17.184], [-0.075, 1.456, 17.344], [5.617, 4.654, 15.36], [2.03, 7.563, 14.413], [4.563, 9.182, 15.066], [5.331, 1.419, 15.885], [8.852, 5.555, 14.094], [6.741, 0.924, 16.327], [8.966, 6.908, 14.075], [10.243, 8.328, 12.624], [2.429, 5.43, 19.446], [10.135, 7.542, 13.706], [7.692, 0.699, 15.244], [4.836, 10.476, 11.888], [3.553, 9.779, 14.083], [2.256, 8.925, 14.158], [4.047, 9.582, 12.621], [0.855, 0.258, 17.327], [0.29, 6.962, 18.319], [6.811, 5.476, 15.881], [1.171, 5.065, 11.948], [4.158, 6.706, 17.222]]}, "run_times": ["melt and quench of 2 cells with the learned potential PET-MAD, 64 runs (168 atoms): 2,124 to 6,098 s each on 4 vCPUs (AMD EPYC, Intel Xeon).", "r²SCAN relaxation, 128 runs (168 atoms): 118 to 1,279 s each on 16 vCPUs (AMD EPYC, Intel Xeon).", "HSE06 single point, 4 runs (168 atoms): 417 to 1,063 s each on 16 vCPUs (AMD EPYC, Intel Xeon)."]}